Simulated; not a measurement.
{"formula": "IrPTe", "space_group": "Pbca", "property": "point defect", "of": {"defect": "Te vacancy"}, "method": {"name": "DD-RSH-CAM supercell at one k-point, with the atoms held where r²SCAN left them after a search in PBEsol, and corrected for its size, with a higher spin's energy counted from its closed shell's by a second code", "program": "VASP 6.6.1, with our DFT code for the band gap and the permittivities, our DFT code for the energy of a higher spin against its closed shell, and pydefect 0.10.1 for the correction", "known_error": "Seven anion vacancies' levels were 0.2 eV from measured ones on average. None of those checks against measurement had a state whose energy was counted from its closed shell's by a second code, as one is here."}, "notes": ["Charges from +2 to −4 were calculated, in a supercell of 96 atoms whose images lie 12.2 Å apart. There, at one mean-value k-point, away from Γ, VASP relaxed 24 defect structures with PBEsol, and then, with r²SCAN, the best at each charge that the defect held. A relaxation stops, often at its first step in the second functional, once it is predicted to gain under 4 meV more in the first or 8 meV in the second, and that gain is counted. One that runs out of steps may have up to 50 meV left. The size correction (after Kumagai and Oba) uses a static permittivity of 20 to 24 by axis.", "This method has missed carriers that trap themselves on low-spin Co in its oxides, so it may miss one on Ir here, and a level near a band edge may in truth be deeper.", "The remaining notes are on the crystal's structure and ground state.", "A real form can lie above another if it is made at high pressure or temperature. DFT can also misrank two forms, as r²SCAN puts rutile above anatase, and hcp Co above bcc."], "caution": "Some of these results are doubtful; see the notes after them.", "values": {"host_band_gap_eV": 1.34, "stable_charges": null, "transition_levels": [{"charges": "+2/+1", "above_valence_band_eV": null, "below_conduction_band_eV": null}, {"charges": "+1/0", "above_valence_band_eV": null, "below_conduction_band_eV": null}, {"charges": "0/-1", "above_valence_band_eV": 0.8, "below_conduction_band_eV": 0.54}]}, "structure": {"cell": {"a": 6.069, "b": 6.089, "c": 12.305}, "sites": [["Ir", "8c", 0.0209, 0.174, 0.1418], ["P", "8c", 0.123, 0.5455, 0.1898], ["Te", "8c", 0.1197, 0.2112, 0.9271]], "relaxed_in": "r²SCAN", "starting_structure": "a calculated one from the Materials Project"}, "ground_state": {"method": "r²SCAN", "program": "our DFT code", "energy_above_hull_meV_per_atom": 36, "magnetic_order": "none"}, "notes_on_the_results": {"notes": ["VASP then ran DD-RSH-CAM on six of the defect's structures and on the perfect cell, with the atoms held. Those are the states that were stable in r²SCAN or might become so, and the hybrid hasn't tested any other charge. The valence-band top is the perfect cell's highest level, moved by r²SCAN's step from its k-point to the true top, and the gap of 1.3 eV is DD-RSH-CAM's by our DFT code. These values leave out spin–orbit coupling, which hardly changes the ground state's gap. DD-RSH-CAM's share of exact exchange falls from 100% at short range to 6% at long range, which is the inverse of the crystal's electronic permittivity, and is half way between at 0.3 Å. Where a band edge is made of d levels whose shell isn't full, DD-RSH-CAM's gap can be far too wide: by 1 to 3 eV in the monoxides from MnO to NiO (Liu et al., 2020, J. Phys.: Condens. Matter 32, 015502). In our tests it is 0.7 eV too wide in TiO₂, whose shell is empty, and in LiCoO₂, whose cobalt has no moment, it is 6.5 eV where HSE06 gives 4.2.", "The level (0/−1) lies 0.80 eV above the valence-band top and 0.54 eV below the conduction-band bottom.", "At a charge of 0, with two unpaired electrons and 37% of the atoms' spin on one P and one Ir, its nearest P (at first 2.54 Å away) moves about 0.05 Å inwards, and its 3 nearest Ir (at first 2.64 to 2.72 Å away) move about 0.05 Å outwards. At a charge of −1, with one unpaired electron and 41% of the atoms' spin on one P, its nearest P (at first 2.54 Å away) moves about 0.05 Å inwards, and its 3 nearest Ir (at first 2.64 to 2.72 Å away) move about 0.05 Å outwards. At a charge of +1, with one unpaired electron and 36% of the atoms' spin on two Ir, its nearest P (at first 2.54 Å away) moves about 0.15 Å outwards, and its 3 nearest Ir (at first 2.64 to 2.72 Å away) move about 0.05 Å outwards. At a charge of +2, its nearest P (at first 2.54 Å away) moves about 0.15 Å outwards, and its 3 nearest Ir (at first 2.64 to 2.72 Å away) move about 0.1 Å outwards.", "Where a closed shell's last filled and first empty orbitals lay close in energy and were at least partly localised, our DFT code relaxed it in r²SCAN both without spin and as a triplet. For the charge of 0, where they lay 0.35 eV apart, the triplet was then relaxed in VASP too, and there it lies 0.02 eV higher than the closed shell. So the spin at 0 is unsure in r²SCAN. Our DFT code then ran DD-RSH-CAM on both spins, each held at its own structure in r²SCAN. The higher spin's energy is VASP's for the closed shell plus our DFT code's difference, and its atoms' spins are our DFT code's, by Hirshfeld's partition. In DD-RSH-CAM the triplet at 0 is 0.01 eV lower than the closed shell, and takes its place. That is too near for DD-RSH-CAM to settle the spin. No state with opposed spins and no net moment was sought.", "Each charge's spin was chosen at a k-point that splits degenerate levels, and in PBEsol unless another came close there or a triplet was run as above, so a higher one may be the true one.", "In r²SCAN another spin lay about as low at a charge of −2. The hybrid wasn't run with that spin, so such a charge may be more stable than it seems here.", "The charge 0 is stable by only 0.07 eV, which is within this method's error, so it may not be stable at all.", "Separate calculations, on this crystal or similar ones, suggest that, at a charge of 0, −1 or −4, the vacancy may have a lower structure than this search found, in which an atom of another element has left its own site for the empty one. So the values that this is estimated to change most aren't given, and others may be off by some tenths of an eV. The other values and notes are for the structures that were found, which may persist behind a barrier that wasn't calculated.", "The remaining notes are on the crystal's structure and ground state.", "Another structure of this formula, one built by analogy with a form of IrAsTe, in space group P2_13, lies 28 meV per atom below the crystal.", "Without spin–orbit coupling, a narrow gap in r²SCAN of a compound of Sb, Te, Hg or Tl can be too wide as well as too narrow."]}, "run_times": {"this_property": ["Our DFT code, r²SCAN DFPT permittivity and Born charges with their ground state (24 atoms, 48 k-points, further k-points of its own for the field's response): 3.0 min on 16 vCPUs (AMD EPYC).", "Our DFT code, RPA@r²SCAN dielectric matrix at one q-point with its ground state (24 atoms, 2 k-points, 1,897 empty bands, 150 eV screening cutoff): 1.9 min on 16 vCPUs (AMD EPYC).", "Our DFT code, DD-RSH-CAM single point (24 atoms, 75 k-points): 2.8 min on 32 vCPUs (AMD EPYC).", "Our DFT code, DD-RSH-CAM's screened stand-in single point with band energies (24 atoms, 75 k-points, bands at 4 k-points): 7.0 min on 32 vCPUs (AMD EPYC).", "Our DFT code, r²SCAN single point (24 atoms, 24 k-points): 15 s on 4 vCPUs (AMD EPYC).", "Our DFT code, HSE06 single point with band energies (24 atoms, 75 k-points, bands at 4 k-points): 6.2 min on 32 vCPUs (AMD EPYC).", "Our DFT code, r²SCAN single point with band energies (24 atoms, 75 k-points, bands at 4 k-points): 10 s on 16 vCPUs (AMD EPYC).", "Our DFT code, r²SCAN DFPT Γ-point phonons, permittivity and Born charges with their ground state (24 atoms, 48 k-points, further k-points of its own for the field's response): 3.3 min on 16 vCPUs (AMD EPYC).", "pydefect, finite-size charge corrections, 37 runs: 2 to 5 s each on 4 vCPUs, summing to 90 s.", "Our DFT code, r²SCAN relaxation of a supercell's atoms, to compare its spins, 4 runs (95 atoms, 1 k-point): from 9.2 min (5 steps) to 80 min (spin-polarised, 9 steps) on 4 vCPUs (Intel Xeon), summing to 2.3 h.", "Our DFT code, DD-RSH-CAM single point of a supercell, to compare its spins, 2 runs (95 atoms, 1 k-point): 5.5 min and 12 min (spin-polarised) on 4 vCPUs (Intel Xeon).", "Its runs, timed or not, include those on the perfect crystal, and the semilocal search for the defect's structures."]}}